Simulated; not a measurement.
{"formula": "C3H7MgNO7", "space_group": "P2_12_12_1", "property": "orbital make-up of the electronic states", "method": {"name": "r²SCAN+rVV10, with Löwdin's projections of the states", "program": "our DFT code", "known_error": "In our tests on 61 crystals, our DFT code and VASP agreed within 0.05 eV on a centre and 1 point on a share nine times in ten, but another choice of orbitals often changes a share by 10 to 60% of itself, and typically moves a centre by 0.1 eV, or by 0.3 for an early metal's d and 0.7 for a metal's p."}, "notes": ["Our DFT code projects the states on free atoms' orbitals, made orthogonal by Löwdin's method, and our own script averages over energy, so counts and shares are approximate.", "A shell's centre is the mean energy of the middle 80% of its filled states, over all its element's atoms, and its marks are the means around their 10% and 90% points. Its count includes its share of the bonds, so a formally empty shell has one too.", "What a shell has below the lowest energy that is counted, as in the 2s bands of N, O and F, is left out, so its count can be short.", "Energies are from the valence-band top, and states are counted down to −12 eV. A shell may have gaps between its marks, so its centre is a mean and needn't be a level. Weight in a distant band can pull a mark far out, and the centre too.", "The shares of the highest filled and the lowest empty state are means over any states that are degenerate with them. Those within 0.3 eV can differ, since a flatter band nearby can outweigh that state.", "The rest of the states lies in shells that aren't named, such as most elements' outer s, or in no orbital, as between the atoms. Most metals' empty p shells aren't projected on, so their neighbours' counts and shares take in part of that weight.", "The remaining notes are on the crystal's structure and ground state.", "The gap in r²SCAN+rVV10 is typically 20 to 30% too narrow, by our tests."], "structure": {"cell": {"a": 7.619, "b": 7.771, "c": 12.512}, "sites": [["N", "4a", 0.0038, 0.1354, 0.2307], ["H", "4a", 0.0399, 0.1463, 0.7091], ["H", "4a", 0.0585, 0.6075, 0.3411], ["H", "4a", 0.0891, 0.6702, 0.2114], ["H", "4a", 0.0935, 0.234, 0.2188], ["H", "4a", 0.0729, 0.3275, 0.0338], ["H", "4a", 0.2106, 0.0311, 0.2891], ["H", "4a", 0.214, 0.1646, 0.4819], ["Mg", "4a", 0.066, 0.4921, 0.5864], ["C", "4a", 0.0807, 0.7155, 0.7689], ["C", "4a", 0.1885, 0.7935, 0.0416], ["C", "4a", 0.1696, 0.2915, 0.9717], ["O", "4a", 0.0376, 0.8553, 0.0387], ["O", "4a", 0.092, 0.9878, 0.2685], ["O", "4a", 0.1017, 0.8633, 0.8085], ["O", "4a", 0.1342, 0.1687, 0.9112], ["O", "4a", 0.1918, 0.6205, 0.4667], ["O", "4a", 0.1871, 0.6436, 0.7065], ["O", "4a", 0.2386, 0.6833, 0.1095]], "relaxed_in": "r²SCAN+rVV10", "starting_structure": "a measured one from the Crystallography Open Database"}, "values": {"filled_shells": {"N 2p": {"electrons_per_atom": 3.6, "centre_eV": -7.36, "lower_mark_eV": -8.9, "upper_mark_eV": -3.4}, "H 1s": {"electrons_per_atom": 0.6, "centre_eV": -5.91, "lower_mark_eV": -9.1, "upper_mark_eV": -0.5}, "C 2p": {"electrons_per_atom": 1.9, "centre_eV": -5.63, "lower_mark_eV": -8.6, "upper_mark_eV": -3.8}, "O 2p": {"electrons_per_atom": 4.8, "centre_eV": -2.91, "lower_mark_eV": -7.2, "upper_mark_eV": -0.4}}, "shares_within_0.3_eV_of_the_valence_band_top_percent": {"O 2p": 81, "H 1s": 11, "N 2p": 2, "C 2p": 2, "the rest": 3}, "shares_within_0.3_eV_of_the_conduction_band_bottom_percent": {"C 2p": 54, "O 2p": 33, "H 1s": 1, "the rest": 11}, "shares_of_the_highest_filled_state_percent": {"O 2p": 81, "H 1s": 11, "C 2p": 3, "N 2p": 2, "the rest": 4}, "shares_of_the_lowest_empty_state_percent": {"C 2p": 54, "O 2p": 32, "H 1s": 1, "the rest": 12}}, "ground_state": {"method": "r²SCAN+rVV10", "program": "our DFT code", "energy_above_hull_meV_per_atom": 219, "magnetic_order": "none"}, "run_times": {"this_property": ["Our DFT code, r²SCAN+rVV10 single point with density of states (76 atoms, 48 k-points, 280-point k-mesh for the density of states): 4.0 min on 16 vCPUs (Intel Xeon)."]}}